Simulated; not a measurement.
{"formula": "C12H34Gd2N2O26P4", "space_group": "P-1", "property": "band gap", "method": {"name": "HSE06, without phonons or spin–orbit coupling", "program": "dft", "known_error": "In our tests on crystals other than halides to which it gave 4 to 6 eV, HSE06 missed 14 measured band gaps by 0.4 eV on average, nearly always too narrow, and 28 edges of absorption by as much, either way."}, "notes": ["The least direct gap is taken within one spin.", "HSE06 with spin–orbit coupling isn't set up here for magnets.", "Coordinates of k are in the reciprocal axes of the conventional cell.", "The remaining notes are on the crystal's structure and ground state.", "r²SCAN+rVV10 can choose the wrong magnetic order, or give one to a crystal that really has none."], "caution": "The crystal's structure or ground state is in some doubt; see the notes after the results.", "structure": {"cell": {"a": 9.333, "b": 9.57, "c": 9.572, "alpha": 106.84, "beta": 98.37, "gamma": 110.51}, "sites": [["N", "2i", 0.2397, 0.3311, 0.1878], ["H", "2i", 0.0462, 0.1092, 0.1244], ["H", "2i", 0.1074, 0.235, 0.9597], ["H", "2i", 0.1586, 0.1876, 0.3132], ["H", "2i", 0.1714, 0.3897, 0.2341], ["H", "2i", 0.2536, 0.896, 0.909], ["H", "2i", 0.2347, 0.6581, 0.8137], ["H", "2i", 0.3132, 0.2864, 0.9859], ["H", "2i", 0.3267, 0.4714, 0.4896], ["H", "2i", 0.3507, 0.07, 0.6637], ["H", "2i", 0.3831, 0.7929, 0.7979], ["H", "2i", 0.4255, 0.8245, 0.5588], ["H", "2i", 0.4003, 0.3217, 0.4553], ["H", "2i", 0.4352, 0.8229, 0.3951], ["H", "2i", 0.4356, 0.5515, 0.2845], ["H", "2i", 0.473, 0.7202, 0.1254], ["H", "2i", 0.4843, 0.3838, 0.2375], ["H", "2i", 0.494, 0.043, 0.7483], ["Gd", "2i", 0.0891, 0.7257, 0.3176], ["C", "2i", 0.0313, 0.4433, 0.4525], ["C", "2i", 0.0825, 0.0417, 0.5587], ["C", "2i", 0.1681, 0.1689, 0.1976], ["C", "2i", 0.226, 0.3248, 0.0283], ["C", "2i", 0.406, 0.432, 0.2879], ["C", "2i", 0.4184, 0.4387, 0.4493], ["P", "2i", 0.2433, 0.5154, 0.0118], ["P", "2i", 0.2624, 0.0304, 0.1493], ["O", "2i", 0.03, 0.327, 0.4873], ["O", "2i", 0.081, 0.48, 0.3474], ["O", "2i", 0.1063, 0.1582, 0.6734], ["O", "2i", 0.1523, 0.4733, 0.8506], ["O", "2i", 0.1586, 0.8878, 0.1798], ["O", "2i", 0.1815, 0.9833, 0.5269], ["O", "2i", 0.1882, 0.5962, 0.1382], ["O", "2i", 0.2401, 0.9937, 0.9753], ["O", "2i", 0.2704, 0.7585, 0.7951], ["O", "2i", 0.3614, 0.7891, 0.4553], ["O", "2i", 0.4227, 0.6204, 0.0304], ["O", "2i", 0.4361, 0.1043, 0.2378], ["O", "2i", 0.4629, 0.1248, 0.7279]], "relaxed_in": "r²SCAN+rVV10", "starting_structure": "a measured one from the Crystallography Open Database"}, "values": {"band_gap_eV": 5.56, "gap_type": "indirect, but nearly direct", "valence_top_at": "zone-boundary point k = (0.5, 0, 0)", "conduction_bottom_at": "zone-boundary point k = (0, 0.5, 0)", "least_direct_gap_eV": 5.57, "least_direct_gap_at": "Γ", "band_gap_with_spin_orbit_eV": null}, "ground_state": {"method": "r²SCAN+rVV10", "program": "dft", "energy_above_hull_meV_per_atom": 134, "band_gap_eV": 4.19, "magnetic_order": "ferromagnetic", "kind_of_order_is_decided_in_this_method": false}, "notes_on_the_results": {"notes": ["Both edges belong to the majority spin.", "The remaining notes are on the crystal's structure and ground state.", "The magnetic order is undecided, since the lowest states are too close to rank with confidence."]}, "run_times": {"this_property": ["HSE06 single point with band energies (80 atoms, 8 k-points, bands at 5 k-points, spin-polarised): 78 s on 32 vCPUs (AMD EPYC)."]}}